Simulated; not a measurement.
{"formula": "Sc4Co2CuZn", "space_group": "R-3m", "property": "magnetocrystalline anisotropy and orbital moments", "method": {"name": "r²SCAN with spin–orbit coupling, in the projected form, by second variation, summed by tetrahedra", "program": "dft", "known_error": "On 20 ferromagnetic metals in our tests, given their measured structures and orders, it had the measured easy direction for 16 and the anisotropy constant within a factor of two for 10, but another order can reverse its sign. r²SCAN has no unique form for spins that can tilt. On 60 random magnets with small cells, in the DFT code but with smearing, older PAW data and coarser k-meshes, the spin–orbit part in its multicollinear form, which we trust less, differed from the projected form's by a median of 21%, and had the other sign for 6. In the projected form, second variation came within 10% of self-consistent runs for 56 of the 58 of those that had both."}, "notes": ["The anisotropy is for 0 K, and includes the dipolar energy. We haven't tested the orbital moments against measurements.", "An element's sites are numbered as they come in the structure.", "The remaining notes are on the crystal's structure and ground state.", "r²SCAN puts the magnetic metals Cr, Fe and Co too low in energy beside many of their compounds, so one that has been made can seem unstable, most of all where that element is among its competing phases.", "r²SCAN can give a metal moments that are too large, or that the real one lacks, and can choose the wrong order."], "caution": "Some of these results are doubtful; see the notes after them.", "values": {"anisotropy_constant_MJ_per_m3": -0.0049, "anisotropy_energy_meV_per_magnetic_atom": -0.0021, "easy_plane_at_right_angles_to": "c", "direction_is_clear_of_the_k_point_error": false, "spin_magnetisation_T": 0.08, "orbital_moments_μB": {"spins along c": {"Sc1": -0.007, "Sc2": -0.006, "Co": 0.052, "Cu": -0.002}, "spins along a": {"Sc1": -0.007, "Sc2": -0.006, "Co": 0.052, "Cu": -0.002}}}, "structure": {"cell": {"a": 4.554, "c": 22.293}, "sites": [["Sc", "6c", 0, 0, 0.1235], ["Sc", "6c", 0, 0, 0.3736], ["Co", "6c", 0, 0, 0.249], ["Cu", "3a", 0, 0, 0], ["Zn", "3b", 0, 0, 0.5]], "relaxed_in": "r²SCAN", "starting_structure": "a calculated one from the Alexandria database"}, "ground_state": {"method": "r²SCAN", "program": "dft", "energy_above_hull_meV_per_atom": 46, "magnetic_order": "ferromagnetic"}, "notes_on_the_results": {"notes": ["Spin–orbit coupling is added to the collinear state by second variation. In r²SCAN the spin moments within atomic spheres are Sc1 −0.22, Sc2 −0.21, Co 1.42, Cu −0.04, Zn −0.06 μB.", "The spins come out lying in the plane at right angles to c. Along c they cost 0.0021 meV per magnetic atom more, so K = −0.0049 MJ/m³, to within about 0.0035 from the k-points and how they are summed. K is too near its error, so which direction is easier isn't settled.", "In meV per magnetic atom, the energy along a less that along c is made of −0.0023 from spin–orbit coupling in second variation with smearing, +0.0002 from removing the smearing and +0.0000 from the dipolar fields between the atoms (without a sample's shape). Half the change in each element's spin–orbit energy is Sc +0.0006, Co −0.0004, Cu +0.0005, Zn −0.0031. That splits what two elements cause together equally between them, and would add up to the first part if second order were exact.", "Orbital moments are means over a site's atoms, projected on orthogonalised (Löwdin) atomic orbitals, in second variation, and positive where parallel to the atom's spin.", "The anisotropy field 2|K|/M would be 0.155 T, but no field, magnetic hardness or energy product is given as a value, since K's sign isn't settled.", "The dipolar part is summed over the spin density of the run without spin–orbit coupling. It leaves out each atom's field on itself, taking an atom to be all the points that lie nearest to it.", "In its projected form, r²SCAN sees the spin density only along the direction that is being tested, so a tilt of the spins away from that direction has no exchange field.", "The finest k-mesh has 2,048 points. The directions' energies are summed on it by tetrahedra, which have no smearing but converge more slowly with the k-mesh. The density, the spin and orbital moments and the elements' shares have a Gaussian smearing of 0.1 eV. The PAW data and the cutoff, of 561 eV, are the defaults of the DFT code."]}, "run_times": {"this_property": ["r²SCAN single point (8 atoms, 256 k-points, spin-polarised): 14 s on 4 vCPUs (Intel Xeon).", "NumPy and SciPy, dipolar sum over the spin density: 3 s on 4 vCPUs (Intel Xeon).", "r²SCAN single point with force-theorem magnetic anisotropy, continued from the converged state (8 atoms, 256 k-points, 2,048-point k-mesh for the non-self-consistent bands, spin-polarised): 2.1 min on 4 vCPUs (Intel Xeon).", "Together these used 9.5 vCPU-minutes."]}}